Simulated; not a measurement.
{"formula": "Pd2PtGa2", "space_group": "Cmc2_1", "property": "plasma frequency and Fermi velocity", "method": {"name": "r²SCAN", "program": "The DFT code and BoltzTraP2 26.3.1", "known_error": "In our tests on 28 metals, its plasma frequencies missed the measured ones by 13% in the median and were mostly too high, most of all in the magnets Fe and FeSn, at 1.7 and 2.6 times the measured."}, "notes": ["BoltzTraP2 interpolated the bands from 602 irreducible k-points. The sums over the Fermi surface are at 300 K, without spin–orbit coupling. The plasma frequency is Drude's, unscreened. All electrons are taken to have one mean free path λ, which isn't calculated. Correlations that make electrons heavier are left out."], "structure": {"cell": {"a": 4.056, "b": 13.759, "c": 5.401}, "sites": [["Pd", "4a", 0, 0.0227, 0], ["Pd", "4a", 0, 0.1784, 0.3773], ["Pt", "4a", 0, 0.3792, 0.2144], ["Ga", "4a", 0, 0.2058, 0.9005], ["Ga", "4a", 0, 0.4319, 0.7557]], "relaxed_in": "r²SCAN", "starting_structure": "a calculated one from the Alexandria database"}, "values": {"plasma_frequency_eV": 4.42, "rms_fermi_velocity_1e5_m_per_s": 6.0, "resistivity_times_mean_free_path_1e-16_ohm_m2": 16.3, "lowest_plasma_frequency_eV": 4.01, "highest_plasma_frequency_eV": 4.86, "resistivity_times_mean_free_path_along_best_axis_1e-16_ohm_m2": 13.9, "resistivity_times_mean_free_path_along_worst_axis_1e-16_ohm_m2": 18.5}, "ground_state": {"method": "r²SCAN", "program": "dft", "energy_above_hull_meV_per_atom": 55, "magnetic_order": "none"}, "notes_on_the_results": {"notes": ["The plasma frequency is 4.86 eV along a, 4.34 along c and 4.01 along b, with a root mean square of 4.42. On their own k-mesh, these sums have 0.31 states per eV and atom at the Fermi level.", "The resistivity times λ is 13.9 × 10⁻¹⁶ Ω m² along a, 17.3 along c and 18.5 along b, with a harmonic mean of 16.3."]}, "run_times": {"this_property": ["r²SCAN single point with band energies, 5 runs (10 atoms, 320 k-points): from 8 s (bands at 99 k-points) to 38 s (bands at 602 k-points) on 16 vCPUs (AMD EPYC), summing to 2.0 min.", "BoltzTraP2, band interpolation and Boltzmann transport, 3 runs (10 atoms): from 5 s (4 bands, 99 irreducible k-points) to 10 s (5 bands, 602 irreducible k-points) on 4 vCPUs (AMD EPYC), summing to 23 s.", "Together these used 34 vCPU-minutes."]}}